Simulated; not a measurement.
{"formula": "ScMgZn2", "space_group": "P6_3/mmc", "property": "Bader charges", "method": {"name": "r²SCAN, with Bader's analysis of the density", "program": "our DFT code", "known_error": "In our tests on over 100 crystals, our DFT code's and VASP's mean charges of an element differed by 0.01 e in the median, and by about 0.3 e at most, in perchlorates, where our DFT code's match a calculation with all the electrons."}, "notes": ["A Bader charge is not an oxidation state: in a salt it's usually smaller, and in an alloy it also counts how the atoms share the space.", "Our own script averages the atoms' charges, and gives any maximum of the density on a bond between two like atoms of a non-metal or metalloid to those atoms.", "Electrons between the atoms, as in an electride, count as an atom's unless the density has a maximum there."], "values": {"mean_charges_e": {"Sc": 1.43, "Mg": 1.47, "Zn": -1.45}, "mean_basin_volumes_Å3": {"Sc": 13.0, "Mg": 7.1, "Zn": 26.0}}, "structure": {"cell": {"a": 4.547, "c": 8.066}, "sites": [["Sc", "2c", "1/3", "2/3", 0.25], ["Mg", "2a", 0, 0, 0], ["Zn", "4f", "1/3", "2/3", 0.5954]], "relaxed_in": "r²SCAN", "starting_structure": "a calculated one from the Open Quantum Materials Database"}, "ground_state": {"method": "r²SCAN", "program": "our DFT code", "energy_above_hull_meV_per_atom": 36, "magnetic_order": "none"}, "notes_on_the_results": {"notes": ["The remaining notes are on the crystal's structure and ground state.", "The crystal lies 36 meV per atom above another structure of this formula, one from the Materials Project in space group Fm-3m."]}, "run_times": {"this_property": ["Our DFT code, r²SCAN single point with Bader charges (8 atoms, 726 k-points): 13 s on 4 vCPUs (AMD EPYC)."]}}